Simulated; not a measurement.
{"formula": "Na2Fe2NpO6", "space_group": "Cm", "property": "magnetic ground state among collinear orders", "method": {"name": "r²SCAN+U (U = 2.5 eV on Fe)", "program": "dft", "known_error": "On oxides and halides with a U in our tests, it told rightly whether a magnet has a net moment or is an antiferromagnet in 158 of 184, missed measured ordered moments by 0.3 μB on average, and gave an order to 10 of 11 that really have none."}, "notes": ["The moments are spins alone, and a site's is that within a sphere whose radius is about 0.4 of its atom's shortest bond.", "A label such as O2 counts that element's sites, in the structure's order.", "The values with spin–orbit coupling rest on a further run, with no atom moved and the spins started along c. All the others leave it out. A small change in an actinide's spin doesn't show that the coupling matters little.", "A partly filled 5f shell has several states in r²SCAN, and a calculation can end in one that is up to 0.1 eV per atom above the lowest, with another gap and another ranking of the magnetic orders. An order of the 5f electrons can distort a crystal far more here than it really does: in our tests it strained a cubic one by 3.5%.", "The moments on neptunium are the spins alone, without the orbital moment, which opposes the spin and is usually as large or larger. The real moments on neptunium, and their order, may be quite different, or they may vanish.", "r²SCAN puts the filled 5f levels of neptunium too high and the empty ones too low, so the real gap may be much wider than r²SCAN's, as it was by 1.5 to 2 eV in our tests of three dioxides.", "With spin–orbit coupling a gap in r²SCAN+U is usually too narrow, so it needn't be nearer the real one than the gap without."], "caution": "Some of these results are doubtful; see the notes after them.", "values": {"magnetic_order": "antiferromagnetic", "kind_of_order_is_decided_in_this_method": true, "net_moment_μB_per_formula_unit": 0.0, "site_moments_μB": {"Fe": [3.44, -3.44], "Np": [1.1, -1.1], "O2": [0.12, -0.12], "O1": [0.05, -0.05], "O4": [0.12, -0.12, 0.04, -0.04], "O3": [0.06, -0.06, 0.04, -0.04]}, "with_spin_orbit": {"sizes_of_spin_moments_μB": {"Fe": 3.44, "Np": 1.01}}, "without_it_on_the_same_k_points": {"sizes_of_spin_moments_μB": {"Fe": 3.44, "Np": 1.1}}, "list_of_orders": [{"order": "spins opposed in none of the Fe–Fe pairs at 3.10 Å, all of the Fe–Np pairs at 3.15 Å, all at 3.18 Å and none at 5.73 Å", "energy_meV_per_magnetic_atom": -10.0}, {"order": "Fe opposed to Np (spins opposed in none of the Fe–Fe pairs at 3.10 Å, all of the Fe–Np pairs at 3.15 Å, all at 3.18 Å and all at 5.73 Å)", "energy_meV_per_magnetic_atom": -9.9}, {"order": "spins opposed in none of the Fe–Fe pairs at 3.10 Å, none of the Fe–Np pairs at 3.15 Å, all at 3.18 Å and none at 5.73 Å", "energy_meV_per_magnetic_atom": -8.4}, {"order": "the ground state's order (spins opposed in none of the Fe–Fe pairs at 3.10 Å, half of the Fe–Np pairs at 3.15 Å, half at 3.18 Å and half at 5.73 Å)", "energy_meV_per_magnetic_atom": -6.3}, {"order": "spins opposed in all of the Fe–Fe pairs at 3.10 Å, half of the Fe–Np pairs at 3.15 Å, half at 3.18 Å and half at 5.73 Å", "energy_meV_per_magnetic_atom": -4.1}, {"order": "parallel spins", "energy_meV_per_magnetic_atom": 0}]}, "structure": {"cell": {"a": 5.545, "b": 9.316, "c": 5.898, "beta": 110.91}, "sites": [["Na", "4b", 0, 0.1797, 0], ["Fe", "4b", 0.0125, 0.3383, 0.4942], ["Np", "2a", 0.9984, 0, 0.5009], ["O", "2a", 0.2607, 0, 0.3104], ["O", "2a", 0.7644, 0, 0.7086], ["O", "4b", 0.2177, 0.1695, 0.6995], ["O", "4b", 0.2745, 0.3369, 0.291]], "relaxed_in": "r²SCAN+U (U = 2.5 eV on Fe)", "starting_structure": "a calculated one from the Alexandria database"}, "ground_state": {"method": "r²SCAN+U", "program": "dft", "energy_above_hull_meV_per_atom": 103}, "notes_on_the_results": {"notes": ["By their coarse meshes of k-points, the list's energies can be several meV off.", "The crystal's relaxation began in space group C2/m with 11 atoms in the primitive cell, and didn't keep that symmetry.", "Spins are parallel out to 3.01 Å, and opposed in all of the Fe–Np pairs at 3.07 Å and in half at 3.15 Å. The spins form (110) layers 1.6 Å apart, three up and three down.", "This is the lowest state found from 19 collinear starts. The list's distances and energies, per Fe or Np atom, are from rougher runs with fewer k-points, on the structure to which parallel spins first relaxed. With the two compared states relaxed and with the full k-points, this state lies 15.4 meV per Fe or Np atom below parallel spins. The order that is lowest in the list ends 20 meV per Fe or Np atom above this one. It seems to lack the change of structure that this one has. So that difference may be no coupling of the spins, and the pattern of the opposed spins is in doubt. The list leaves out further states, from −8.4 up.", "Parallel spins gain 15.2 meV per Fe or Np atom by a distortion that changes the crystal's symmetry, to which an opposed order led, and the comparison allows for that. Much of that gain may come from another filling of the f orbitals, and not from the atoms' moves.", "The electrons with a U may settle in several states, and this is the lowest that a search found in this cell. The orbitals with a U have less symmetry than the starting structure, and the atoms were free to follow."]}}